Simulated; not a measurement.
{"formula": "RhPd8Ag2", "space_group": "C2/m", "property": "magnetocrystalline anisotropy and orbital moments", "method": {"name": "r²SCAN with spin–orbit coupling, in the projected form, by second variation, summed by tetrahedra", "program": "dft", "known_error": "On 20 ferromagnetic metals in our tests, given their measured structures and orders, it had the measured easy direction for 16 and the anisotropy constant within a factor of two for 10, but another order can reverse its sign. r²SCAN has no unique form for spins that can tilt. On 60 random magnets with small cells, in the DFT code but with smearing, older PAW data and coarser k-meshes, the spin–orbit part in its multicollinear form, which we trust less, differed from the projected form's by a median of 21%, and had the other sign for 6. In the projected form, second variation came within 10% of self-consistent runs for 56 of the 58 of those that had both."}, "notes": ["The anisotropy field is 2K/M, the magnetic hardness is √(K/μ₀M²), and the bound on the energy product is for a coercivity as large as that field.", "The anisotropy is for 0 K, and includes the dipolar energy. We haven't tested the orbital moments against measurements.", "An element's sites are numbered as they come in the structure.", "The remaining notes are on the crystal's structure and ground state.", "r²SCAN can give a metal moments that are too large, or that the real one lacks, and can choose the wrong order."], "caution": "The crystal's structure or ground state is in some doubt; see the notes after the results.", "values": {"anisotropy_constant_MJ_per_m3": 0.39, "anisotropy_energy_meV_per_magnetic_atom": 0.41, "easy_axis": "[102]", "hard_axis": "[−0.35 0 1]", "direction_is_clear_of_the_k_point_error": true, "anisotropy_field_T": 3.5, "magnetic_hardness_parameter": 2.53, "bound_on_the_energy_product_kJ_per_m3": 15, "spin_magnetisation_T": 0.28, "orbital_moments_μB": {"spins along [102]": {"Rh": 0.142, "Pd1": 0.043, "Pd2": 0.043, "Pd3": 0.053, "Pd4": 0.047}, "spins along b": {"Rh": 0.141, "Pd1": 0.037, "Pd2": 0.036, "Pd3": 0.043, "Pd4": 0.047}}}, "structure": {"cell": {"a": 14.221, "b": 3.928, "c": 6.233, "beta": 105.18}, "sites": [["Rh", "2a", 0, 0, 0], ["Pd", "4i", 0.0879, 0, 0.447], ["Pd", "4i", 0.1798, 0, 0.9089], ["Pd", "4i", 0.367, 0, 0.8272], ["Pd", "4i", 0.4559, 0, 0.2729], ["Ag", "4i", 0.2736, 0, 0.3635]], "relaxed_in": "r²SCAN", "starting_structure": "a calculated one from the Alexandria database"}, "ground_state": {"method": "r²SCAN", "program": "dft", "energy_above_hull_meV_per_atom": 39, "magnetic_order": "ferromagnetic"}, "notes_on_the_results": {"notes": ["Spin–orbit coupling is added to the collinear state by second variation. In r²SCAN the spin moments within atomic spheres are Rh 1.38, Pd1 0.31, Pd2 0.33, Pd3 0.34, Pd4 0.38 μB. The magnetic atoms are taken to be those of Rh.", "The easiest direction is [102]. Spins along b cost 0.41 meV per magnetic atom more, and along [−0.35 0 1], the hardest, 1.78. The barrier between the first two is K = 0.387 MJ/m³, to within about 0.145 from the k-points and how they are summed.", "In meV per magnetic atom, the energy along b less that along [102] is made of +0.109 from spin–orbit coupling in second variation with smearing, +0.303 from removing the smearing and −0.006 from the dipolar fields between the atoms (without a sample's shape). Half the change in each element's spin–orbit energy is Rh −0.183, Pd +0.188, Ag −0.051. That splits what two elements cause together equally between them, and would add up to the first part if second order were exact. Here the shares add up to −0.046, which is far from it, so they are at best a rough guide to which element causes the anisotropy.", "Orbital moments are means over a site's atoms, projected on orthogonalised (Löwdin) atomic orbitals, in second variation, and positive where parallel to the atom's spin.", "The dipolar part is summed over the spin density of the run without spin–orbit coupling. It leaves out each atom's field on itself, taking an atom to be all the points that lie nearest to it.", "In its projected form, r²SCAN sees the spin density only along the direction that is being tested, so a tilt of the spins away from that direction has no exchange field.", "The finest k-mesh has 6,075 points. The directions' energies are summed on it by tetrahedra, which have no smearing but converge more slowly with the k-mesh. The density, the spin and orbital moments and the elements' shares have a Gaussian smearing of 0.1 eV. The PAW data and the cutoff, of 495 eV, are the defaults of the DFT code.", "The remaining notes are on the crystal's structure and ground state.", "The ground state leaves out spin–orbit coupling, which is strong on Rh, and can change or remove the moments, and with them the order and any gap."]}, "run_times": {"this_property": ["r²SCAN single point (11 atoms, 225 k-points, spin-polarised): 31 s on 8 vCPUs (Intel Xeon).", "NumPy and SciPy, dipolar sum over the spin density: 4 s on 8 vCPUs (Intel Xeon).", "r²SCAN single point with force-theorem magnetic anisotropy, continued from the converged state, 2 runs (11 atoms, 225 k-points, spin-polarised): 4.9 min (1,800-point k-mesh for the non-self-consistent bands) and 13 min (6,075-point k-mesh for the non-self-consistent bands) on 8 vCPUs (Intel Xeon).", "Together these used 2.5 vCPU-hours."]}}